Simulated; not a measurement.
{"step": "Co(Me-amd)2* → Co(Me-amd)* + Me-amd*", "covered_by": "Cl*, 12 in the cell, or 8.1 a nm²", "abbreviations": {"Me-amd": "N,N'-dimethylacetamidinate, C4H9N2"}, "face": "CoSi₂(111)", "about": "Part of a network of reactions for the thermal atomic layer deposition of CoSi2 on itself. The slab was cut from the crystal at rev-vdW-DF2's lattice (a = 5.349 Å), and is 10.7 Å thick, with its lowest 50% of atoms held and Si outermost. In rev-vdW-DF2 it had the lowest surface energy of 18 endings of 9 low-index faces that aren't polar, each in its smallest cell, at chemical potentials midway between those of the film's equilibria with its two neighbouring solids. In rev-vdW-DF2's tests of this slab with Cl, CO and an adatom, a finer k-mesh than the energies' moved an energy of adsorption by up to 0.02 eV (1.6%), a wider cell (where the site was the same) by 0.01 eV (1.2%), and more held layers by 0.09 eV (7.5%), where the percentages are of those energies' mean size.", "method": "Plane-wave PAW DFT in our DFT code. rev-vdW-DF2 made the structures and vibrations, from starts that learned potentials proposed, and r²SCAN+rVV10, optB88-vdW and RPBE are single points on those structures. optB88-vdW is close kin to rev-vdW-DF2, so their agreement shows little. RPBE has no dispersion, so it binds large fragments too weakly, to the slab and to each other. A star marks what is adsorbed. Energies are electronic, with no zero-point energy unless they say so. PET-MAD ran with D3 dispersion. The slab is Co48Si96, with its lowest 72 atoms held, in a cell of 1.49 nm² by 32.5 Å, with a dipole correction. Its k-mesh is 2×2 shifted for structures and 3×3 shifted for energies, which are extrapolated from a Gaussian smearing of 0.2 eV. Each energy had a search for lower electronic states. rev-vdW-DF2's also tested for a magnet, and the other methods have spin only where it found one. In a bond or a structure the slab's atoms are marked (s) and the layer's (l), and z is from the slab's highest atom under the layer alone. Atoms count as bonded within 1.22 times the sum of their covalent radii plus 0.1 Å, and hollows of different stacking aren't told apart. Wavenumbers are with the slab held still, so by the reduced mass the stretch of a bond to one of its atoms is too low, by up to about half where that atom is much the lighter. The layer is held still too, so the stretch of a heavy atom's bond to one of its light atoms can be several times too low. The layer's copies are spectators, and whatever the equation names is added to them. Every structure has that same count, which stay whole on the slab but are arranged anew, and its energy is taken against the layer alone, as its own search arranged it, which needn't be the lowest way. What is added can squeeze the spectators into the rest of a small cell, which can cost more than on a wide face at this coverage. Only a metal atom that is added, bare or in a complex, may bond to spectators, and not if one of its ligands is their like. Any other bond to one counts as another species, and so as another step. Whether such a layer would form, or last at a process's temperature, isn't tested here. Each reactant and product is at its lowest found, in a cell of its own with the whole layer. But Co(Me-amd)2* was sought by landing the free molecule, so a lower form may lie behind a barrier. A path may pass through such a form, and the values still count from the given one.", "the_layer_alone_in_rev-vdW-DF2": {"copies_by_their_bonds": {"Cl to 1 Si": 12}, "it_rebuilds_the_face": "It moves atoms of the slab by up to about 0.9 Å."}, "search": "The learned potential PET-MAD began 32 scans, tried tops in 64 further arrangements of the spectators, and refined the lowest. DFT tried 2 of its lowest paths, and a lower one may exist. Moves between sites, of the spectators too, are taken to be faster than the step.", "known_errors": ["Against 15 barriers of small molecules on Ru, Rh, Ir and NiAl, derived from measurements (three are those of functionals that match molecular beams, one of them RPBE), the mean absolute error was 0.41 eV (46% of the mean size) in rev-vdW-DF2, 0.50 (55%) in r²SCAN+rVV10, 0.35 (39%) in optB88-vdW and 0.16 (18%) in RPBE. On average rev-vdW-DF2 put the 7 from the gas 0.56 eV (77%) too low, the 5 splittings on the surface 0.29 eV (31%) too low and the 3 recombinations 0.28 eV (22%) too high. In rev-vdW-DF2, 29 differences between them of over 0.2 eV (0.87 on average) were 58% off, and 86% had the right sign. So rev-vdW-DF2 missed our pass mark (0.2 eV and 25%, with differences under 50% off and 85% right in sign). RPBE met it. Trends between faces are barely tested. No measured case had a halogen, a precursor or a large ligand, or was on Mo or a silicide.", "In all 26 whole reactions that were checked against tabulated enthalpies (of metal halides, carbonyls and RuO₄), all four methods put the way from the gaseous precursor to the film too far uphill, by a mean 1.6 to 1.9 eV a molecule (47% to 57% of the mean size). Their spread doesn't show this error, and how it's shared among the steps is unknown.", "That check is of clean faces. Among spectators only two values were checked, water's binding among O on Ru and CO's barrier to burning among O on Rh (with 0.44 of a layer, against the measured 0.5), and the mean absolute error was 0.18 eV (20% of the mean size) in rev-vdW-DF2, 0.33 (37%) in r²SCAN+rVV10, 0.18 (21%) in optB88-vdW and 0.27 (30%) in RPBE. These are too few for a pass.", "A lower arrangement may exist. A fragment that is no step's reactant has seldom had such a start.", "Of 161 random states and tops on covered faces, a search twice as long from another seed found one lower by over 0.1 eV for 29 (18%), by 1.12 eV at most, and only a higher one for 25. It found one for 1 of the 2 that had none.", "In 14 random cases with no spin in the narrower cells, VASP's r²SCAN+rVV10 gave the saddles' heights over their two ends within 0.008 eV of this program's on average (1.0% of their mean size), and 0.04 eV at worst."], "outcome": "On the lowest proposed path DFT couldn't converge this step's saddle, so the barrier is only an estimate, which may be too high or too low. The top is no stationary point: DFT relaxed it with its reacting coordinates held where PET-MAD's path was highest, and with springs on any other bond within the adsorbate that was about to part. ", "in_rev-vdW-DF2": {"apart": {"Co(Me-amd)2*": "it lies clear of the slab"}, "at_the_top": {"bonds_to_the_slab_Å": {"N21–Si(s)": [1.79]}, "own_bonds_Å": {"Co1–N6": 1.92, "C2–N6": 1.45, "Co1–C7": 2.36, "N6–C7": 1.34, "C7–C8": 1.5, "Co1–N12": 1.91, "C7–N12": 1.33, "N12–C13": 1.44, "C17–N21": 1.46, "N21–C22": 1.4, "C22–C23": 1.52, "C22–N27": 1.29, "N27–C28": 1.46}, "bader_charge_e": 0.09, "bader_charges_e": {"Co1": 0.99, "C2": 0.36, "N6": -1.09, "C7": 1.01, "C8": 0.01, "N12": -1.1, "C13": 0.36, "C17": 0.33, "N21": -1.41, "C22": 1.03, "C23": 0.0, "N27": -1.11, "C28": 0.33}, "work_function_eV": {"the_layer_alone": 5.96, "with_it": 4.1}, "moment_of_the_cell_μB": 1.25, "wavenumbers_cm-1": "79i 43 53 65 72 82 83 94 116 123 128 130 146 150 155 166 182 202 205 249 259 261 304 315 337 384 399 433 471 517 541 542 554 576 631 786 810 911 958 1000 1006 1018 1045 1065 1068 1081 1092 1094 1105 1116 1135 1157 1187 1262 1344 1347 1375 1379 1393 1407 1410 1415 1416 1418 1423 1431 1435 1443 1444 1447 1462 1470 1496 1520 1587 2894 2908 2909 2944 2950 2950 2959 2966 2968 3012 3013 3015 3018 3030 3045 3049 3071 3091", "to_the_nearest_spectators_Å": ["Co1–Cl(l) 2.24", "Co1–Cl(l) 2.27", "H18–Cl(l) 2.51"]}}, "notes": ["Each method takes the free molecule at its own lowest spin, with 1 unpaired electron in rev-vdW-DF2, but 3 in r²SCAN+rVV10. On the surface they all began from rev-vdW-DF2's spin, so one that favours another may bind it too weakly, by up to several tenths of an eV.", "On the clean face's lowest proposed path DFT found no saddle, as it only falls towards the products, so there is no top to compare.", "Co(Me-amd)2* is bound differently on the clean face (Co to 2 Co and 4 Si; N to 1 Si (×2)), so the two faces' values are of unlike states."], "doubts": ["Some of these results are doubtful; see the notes after them."], "notes_on_the_results": {"doubts": ["Co(Me-amd)2*, with the layer, moves an atom of the slab by about 0.96 Å, so it doesn't simply lie on the face as that was cut.", "Co(Me-amd)2* has no bond to the surface, but a Bader charge of +0.66 e in rev-vdW-DF2. The energy of such a transfer of charge depends on the cell's area, and these functionals tend to overstate it.", "The top, with the layer, moves an atom of the slab by about 0.9 Å, so it doesn't simply lie on the face as that was cut."]}, "run_times": ["a search for a fragment's layers with the learned potential PET-MAD (168 atoms): 7,749 s on 16 vCPUs (AMD EPYC).", "anneals by molecular dynamics, and relaxations with a learned potential, and not DFT (156 atoms): 83 s on one shared H100.", "relaxations with a learned potential, and not DFT (156 atoms): 1 s on one shared H100.", "rev-vdW-DF2 relaxation of a slab in our DFT code, 5 runs (156 atoms): 94 to 248 s each on 16 vCPUs (AMD EPYC, Intel Xeon).", "rev-vdW-DF2 single point on a slab in our DFT code, with a search for lower electronic states, 3 runs (156 atoms): 71 to 871 s each on 16 vCPUs (AMD EPYC, Intel Xeon).", "a search for a fragment's poses with the learned potential PET-MAD (175 atoms): 1,896 s on 16 vCPUs (AMD EPYC).", "a search for a step's saddles with the learned potential PET-MAD, 2 runs (175 to 187 atoms): 2,056 to 5,417 s each on 16 vCPUs (AMD EPYC).", "a search for a fragment's poses among spectators with the learned potential PET-MAD (187 atoms): 2,661 s on 16 vCPUs (Intel Xeon).", "rev-vdW-DF2 search for a saddle and its ends in our DFT code, with the learned potential PET-MAD choosing the steps (187 atoms): 8,821 s on 16 vCPUs (Intel Xeon).", "r²SCAN+rVV10 single point on a slab in our DFT code, with a search for lower electronic states (156 atoms): 331 s on 16 vCPUs (AMD EPYC).", "optB88-vdW single point on a slab in our DFT code, with a search for lower electronic states (156 atoms): 120 s on 16 vCPUs (AMD EPYC).", "RPBE single point on a slab in our DFT code, with a search for lower electronic states (156 atoms): 96 s on 16 vCPUs (AMD EPYC).", "rev-vdW-DF2 single point on a slab in our DFT code, with a search for lower electronic states (187 atoms): 952 s on 32 vCPUs (Intel Xeon).", "r²SCAN+rVV10 single point on a slab in our DFT code, with a search for lower electronic states (187 atoms): 1,293 s on 32 vCPUs (Intel Xeon).", "optB88-vdW single point on a slab in our DFT code, with a search for lower electronic states (187 atoms): 1,119 s on 32 vCPUs (Intel Xeon).", "RPBE single point on a slab in our DFT code, with a search for lower electronic states (187 atoms): 381 s on 32 vCPUs (AMD EPYC).", "rev-vdW-DF2 force constants of an adsorbate by finite differences in our DFT code, 6 runs (187 atoms): 1,756 to 4,280 s each on 16 vCPUs (AMD EPYC, Intel Xeon)."]}